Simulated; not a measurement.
{"formula": "BiOCl", "space_group": "P4/nmm", "property": "an insulator's gap by self-consistent GW, the same whatever the starting functional", "method": {"name": "QSGW, starting from the crystal as relaxed in r²SCAN+rVV10", "program": "VASP 6.6.1; our DFT code", "as_run": ["QSGW, by VASP on top of our DFT code's G₀W₀, on the structure that r²SCAN+rVV10 relaxed in our DFT code, without spin–orbit coupling or phonons. Starting from HSE06, the levels and orbitals are iterated in both G and the screening."], "by_quantity": ["band gap, least direct gap: QSGW"], "in_general": "Quasiparticle self-consistent GW iterates the levels and orbitals until they reproduce themselves, so it doesn't depend on the starting functional. Its screening lacks the attraction between electrons and holes and is too weak, so its gaps were 0.55 eV wider than measured ones on average over 154 crystals (Großmann and colleagues, 2025). Spin–orbit coupling and phonons, which both narrow gaps, are left out. Our DFT code calculates the first step and VASP the further cycles. Our own scripts extrapolate the first step in plane waves and k-points, add the cycles' change, corrected for their coarse mesh, and interpolate onto denser bands."}, "notes": ["QSGW, by VASP on top of our DFT code's G₀W₀, on the structure that r²SCAN+rVV10 relaxed in our DFT code, without spin–orbit coupling or phonons. Starting from HSE06, the levels and orbitals are iterated in both G and the screening.", "Spin–orbit coupling on Bi can narrow the gap by tenths of an eV or more where its p or d states form a band edge, above all a degenerate one."], "structure": {"origin_choice": 2, "cell": {"a": 3.887, "c": 7.377}, "sites": [["Bi", "2c", 0.25, 0.25, 0.17], ["O", "2a", 0.75, 0.25, 0], ["Cl", "2c", 0.25, 0.25, 0.6492]], "relaxed_in": "r²SCAN+rVV10", "starting_structure": "a measured one from the Crystallography Open Database"}, "values": {"band_gap_by_QSGW_in_eV": 4.66, "least_direct_gap_by_QSGW_in_eV": 5.23}, "notes_on_the_results": {"notes": ["Band gap by QSGW: 4.66 eV, indirect, from a point near k = (0.39, 0, 0.5) to Z. The least direct gap is 5.23 eV, at Z. Here k is in the reciprocal axes of the conventional cell.", "Between the two edge states HSE06 gives a gap of 3.60 eV, one step of GW from it gives 4.26 and QSGW gives 4.66."], "on_the_method": {"caveats": ["The numerical error is about ±0.14 eV, its largest part from the first step's extrapolations."], "uncertainty_of_the_calculation": {"band gap": "0.14 eV"}}}, "run_times": {"this_calculation": ["Our DFT code, G₀W₀@HSE06 quasiparticle energies with their ground state, 2 runs (6 atoms, 281 bands, 100 eV screening cutoff): 2.4 min (32 k-points) and 3.0 min (64 k-points) on 4 vCPUs.", "Our DFT code, G₀W₀@r²SCAN quasiparticle energies with their ground state, 3 runs (6 atoms, 4 k-points): from 8 s (281 bands, 100 eV screening cutoff) to 1.7 min (1,097 bands, 260 eV screening cutoff) on 4 vCPUs (AMD EPYC), summing to 2.3 min.", "Our DFT code, G₀W₀@r²SCAN quasiparticle energies with their ground state (6 atoms, 4 k-points, 2,060 bands, 400 eV screening cutoff): 2.9 min on 16 vCPUs (AMD EPYC).", "Our DFT code, r²SCAN+rVV10 single point with band energies (6 atoms, 72 k-points, bands at 11 k-points): 4 s on 4 vCPUs (AMD EPYC)."]}}